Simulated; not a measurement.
{"formula": "RbAgTe", "space_group": "P6_3/mmc", "property": "effective masses", "method": {"name": "r²SCAN+rVV10 without spin–orbit coupling or phonons, as the bare bands' conductivity masses, averaged over each edge's carriers at 300 K", "program": "The DFT code and BoltzTraP2 26.3.1", "known_error": "In our tests against HSE06 with spin–orbit coupling, r²SCAN's mean masses were 8% off for the electrons of 12 semiconductors and 13% off for the holes of nine, which were mostly too light."}, "notes": ["A carrier's mass is the harmonic mean over directions.", "The distance to the next band is the least at one k-point, among the states within 0.1 eV of the edge.", "Spin–orbit coupling on its heavy atoms can change the masses markedly.", "Spin–orbit coupling splits a degenerate valence top, and can make the holes' density-of-states mass lighter.", "The remaining notes are on the crystal's structure and ground state.", "r²SCAN+rVV10 puts Cu's and Ag's filled d levels too high, so such a compound's gap is typically 0.6 to 1.1 eV too narrow, and can close.", "With spin–orbit coupling a gap in r²SCAN+rVV10 is usually too narrow, so it needn't be nearer the real one than the gap without."], "values": {"electron_mass_mₑ": 0.12, "electron_masses_by_direction_mₑ": {"in the ab plane": 0.09, "along c": 0.43}, "electron_density_of_states_mass_mₑ": 0.14, "effective_density_of_conduction_states_at_300_K_per_cm3": 1.3e+18, "conduction_bottom_at": "Γ", "distance_to_the_next_conduction_band_eV": 0.5, "hole_mass_mₑ": 0.37, "hole_masses_by_direction_mₑ": {"in the ab plane": 0.25, "along c": 3.7}, "hole_density_of_states_mass_mₑ": 0.92, "effective_density_of_valence_states_at_300_K_per_cm3": 2.2e+19, "valence_top_at": "Γ", "distance_to_the_next_valence_band_eV": 0.0}, "structure": {"cell": {"a": 4.796, "c": 10.058}, "sites": [["Rb", "2a", 0, 0, 0], ["Ag", "2c", "1/3", "2/3", 0.25], ["Te", "2d", "1/3", "2/3", 0.75]], "relaxed_in": "r²SCAN+rVV10", "starting_structure": "a calculated one from the Open Quantum Materials Database"}, "ground_state": {"method": "r²SCAN+rVV10", "program": "dft", "energy_above_hull_meV_per_atom": 0, "magnetic_order": "none"}, "notes_on_the_results": {"notes": ["Two bands meet at the valence top, to within 5 meV."]}, "run_times": {"this_property": ["r²SCAN+rVV10 single point with band energies, 3 runs (6 atoms, 147 k-points): from 14 s (bands at 36 k-points) to 18 s (bands at 64 k-points) on 4 vCPUs (Intel Xeon), summing to 49 s.", "r²SCAN+rVV10 single point with band energies, 3 runs (6 atoms, 147 k-points): from 7 s (bands at 134 k-points) to 8 s (bands at 320 k-points) on 16 vCPUs, summing to 22 s.", "BoltzTraP2, band interpolation and Boltzmann transport (6 atoms, 6 bands, 258 irreducible k-points): 16 s on 4 vCPUs (AMD EPYC).", "Together these used 10 vCPU-minutes."]}}